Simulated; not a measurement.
{"formula": "TaNiB2", "space_group": "Pnma", "property": "dilute substitutional solute", "of": {"solute": "Cu"}, "method": {"name": "r²SCAN supercell, relaxed in a fixed cell and corrected for its strain", "program": "dft", "known_error": "In pure non-magnetic metals, plain r²SCAN missed 22 measured heats of solution by 0.13 eV on average and up to 0.5, 32 changes of volume by 0.6 Å³ and up to 3.8, with transition metals' the worst, and 18 bindings with a vacancy by 0.07 eV and up to 0.2, and all three heats at saturation were 0.3 to 0.7 eV too high; no compound was checked."}, "notes": ["One atom of Cu took the place of one of Ni or Ta or B in a supercell of 96 atoms that repeats every 10.1 Å, and the atoms were relaxed in the fixed cell. Each of four unlike sites was calculated.", "An element's sites are numbered in the order in which the structure lists them.", "The values leave out spin–orbit coupling."], "values": {"replaces": "Ni", "heat_of_solution_from_its_element_eV": 0.5, "chemical_potential_of_the_replaced_atom_for_that_heat_from_its_element_eV": -0.46, "heat_of_solution_at_saturation_eV": 0.5, "change_of_volume_Å3_per_solute_atom": 1.0}, "structure": {"cell": {"a": 5.992, "b": 3.108, "c": 8.132}, "sites": [["Ta", "4c", 0.133, 0.25, 0.1327], ["Ni", "4c", 0.0005, 0.25, 0.6159], ["B", "4c", 0.1715, 0.25, 0.8318], ["B", "4c", 0.241, 0.25, 0.4243]], "relaxed_in": "r²SCAN", "starting_structure": "a measured one from the Crystallography Open Database"}, "ground_state": {"method": "r²SCAN", "program": "dft", "energy_above_hull_meV_per_atom": 0, "magnetic_order": "none"}, "notes_on_the_results": {"notes": ["Its heat of solution on Ni is 0.50 eV, counted from fcc Cu (space group Fm-3m). That is for the growth of the host that favours the solute most, with a chemical potential, counted from the element at 0 K, of −0.46 eV for Ni, in equilibrium with solid Ta₅B₁₂ from our own calculations and solid Ta₃B₄ from the Materials Project. The heat would be 1.76 eV on Ta, 2.33 eV on B2 and 2.59 eV on B1, in the growth that favours each. So those differences needn't be site preferences. The Cu prefers the site of Ni to that of Ta by 1.92 eV where the host is grown poorest in Ni, the site of Ni to that of Ta by 1.16 eV where it is poorest in Ta, and the site of Ni to that of B2 by 1.62 eV where it is poorest in B. None of the compounds of Cu that were calculated would form first in that growth, so the heat at saturation is the same. The higher the heat at saturation, the less dissolves.", "With the Cu on Ni, relaxing moves the nearest atoms: 5 B by 0.03 Å outwards on average. The Cu ends 0.03 Å off the site, and as nearest neighbours has 5 B at 2.06 to 2.19 Å and 2 Ni at 2.43 Å. By the cell's stress and the host's bulk modulus, each atom of Cu would swell the crystal by 1.0 Å³, or 11% of a mean atom's volume. The Cu has next to no moment.", "On Ta the Cu would change the volume by −1.6 Å³, and has 9 B at 2.32 to 2.67 Å and 4 Ni at 2.68 to 2.72 Å. On B2 it would change the volume by +8.0 Å³, and has 2 B at 1.95 Å and 3 Ni at 2.25 to 2.28 Å. On B1 it would change the volume by +8.1 Å³, and has 2 B at 1.95 Å and 2 Ni at 2.21 Å.", "No site between the atoms was calculated. Each cell was relaxed again after the Cu had been pushed 0.3 Å off its place, so that no symmetry could hold it. That gained no more than 0.02 eV. A lower form may still have been missed. Zero-point motion and the entropy of vibrations are left out."]}, "run_times": {"this_property": ["Choice of a supercell: 3 s on 16 vCPUs (AMD EPYC).", "r²SCAN single point, 11 runs: from 15 s (16 atoms, 1,152 k-points) to 5.3 min (96 atoms, 192 k-points) on 16 vCPUs (AMD EPYC), summing to 29 min.", "r²SCAN relaxation in a fixed cell, 12 runs (96 atoms, 3×3×3 k-mesh): from 66 s (4 steps) to 2.5 min (6 steps) on 16 vCPUs (AMD EPYC), summing to 19 min.", "Together these used 13 vCPU-hours.", "Its runs, timed or not, include those on the perfect crystal, but not any shared ones behind its elements' energies and its competing phases."]}}